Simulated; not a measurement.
{"formula": "Bi2Si3O9", "space_group": "P6_3/m", "property": "point defect", "of": {"defect": "Bi vacancy"}, "method": {"name": "HSE06 supercell at one k-point, with the atoms held where r²SCAN left them after a search in PBEsol, and corrected for its size", "program": "VASP 6.6.1, with our DFT code for the band gap and the permittivities, and pydefect 0.10.1 for the correction", "known_error": "This sort of defect wasn't checked systematically, but donors' levels deeper than 0.1 eV were 0.3 eV from measured ones on average, and anion vacancies' 0.5 eV; it binds localised holes less deeply than our study in r²SCAN, by up to 2 eV in the widest gaps."}, "notes": ["Charges from +1 to −3 were calculated, in a supercell of 84 atoms whose images lie 9.5 Å apart. There, at one mean-value k-point, away from Γ, VASP relaxed 28 defect structures with PBEsol, and then, with r²SCAN, the best at each charge that the defect held. A relaxation stops, often at its first step in the second functional, once it is predicted to gain under 4 meV more in the first or 8 meV in the second, and that gain is counted. One that runs out of steps may have up to 50 meV left. The size correction (after Kumagai and Oba) uses a static permittivity of 7.3 to 11.1 by axis.", "At a charge of −1 or above, the vacancy's holes can bond the anions around it in many ways. So further starting structures brought those anions together, or moved one towards the empty site. The most promising new structures, if any, were also relaxed in r²SCAN, and count where it finds them clearly lower. A still lower one isn't ruled out.", "Only the nearest neighbours are listed, so longer bonds may be left out.", "In such a compound of Bi, HSE06's gap may be too wide as well as too narrow, and the levels' depths err with it.", "The remaining notes are on the crystal's structure and ground state.", "With spin–orbit coupling a gap in r²SCAN is usually too narrow, so it needn't be nearer the real one than the gap without."], "caution": "Some of these results are doubtful; see the notes after them.", "values": {"host_band_gap_eV": 5.09, "stable_charges": null, "transition_levels": [{"charges": "+1/-1", "above_valence_band_eV": null, "below_conduction_band_eV": null}, {"charges": "-1/-3", "above_valence_band_eV": 1.8, "below_conduction_band_eV": 3.29}]}, "structure": {"cell": {"a": 6.844, "c": 9.51}, "sites": [["Bi", "4f", "1/3", "2/3", 0.0252], ["Si", "6h", 0.2793, 0.0653, 0.25], ["O", "6h", 0.0565, 0.8102, 0.25], ["O", "12i", 0.0787, 0.6632, 0.6086]], "relaxed_in": "r²SCAN", "starting_structure": "a calculated one from the Materials Project"}, "ground_state": {"method": "r²SCAN", "program": "our DFT code", "energy_above_hull_meV_per_atom": 3, "magnetic_order": "none"}, "notes_on_the_results": {"notes": ["VASP then ran HSE06 on four of the defect's structures and on the perfect cell, with the atoms held. Those are the states that were stable in r²SCAN or might become so, and the hybrid hasn't tested any other charge. The valence-band top is the perfect cell's highest level, moved by r²SCAN's step from its k-point to the true top, and the gap of 5.1 eV is HSE06's by our DFT code. These values leave out spin–orbit coupling, which narrows the ground state's gap by 0.31 eV.", "As the Fermi level rises through the gap, the defect's charge seems to go from +1 to −1, then −3. (+1/−1) isn't settled: at a charge of 0, its hole might trap itself in so polar a crystal, and no distortion that would trap it was calculated. Whatever that state's energy, the charges +1 and −1 cross 0.65 eV above the valence-band top and 4.44 eV below the conduction-band bottom, so the acceptor level is at least that deep. The charge of +1 may not be stable at all, since the state at a charge of 0 may lie lower. (−1/−3) lies 1.80 eV above the valence-band top and 3.29 eV below the conduction-band bottom. It takes more than one electron at once (negative U), and there the charge −2 lies 0.42 eV higher.", "Counting from the valence-band top, the study from r²SCAN's energies, in the same gap, has (+1/−1) unsettled at 0.60 eV; (−1/−2) unsettled at 1.15 eV; (−2/−3) at 2.24 eV. That study's energy at a charge of −2 isn't plain r²SCAN's, whose self-interaction tends to spread a carrier. The trapped hole's energy is taken from its orbital, as calculated in the same structure without that carrier.", "At a charge of −3, its 3 nearest O (at first 2.15 Å away) move about 0.25 Å outwards. At a charge of −1, one O atom nearby moves 1.3 Å, and then has 1 O at 1.47 Å and 1 Si at 1.69 Å. At a charge of +1, one O atom nearby moves 1.7 Å, and then has 2 O at 1.43 to 1.50 Å.", "At a charge of +1, HSE06 leaves a force of 1.2 eV/Å, net of any in the perfect cell, on an atom, so that state might gain up to some tenths of an eV by relaxing. With self-interaction taken out, the study in r²SCAN traps a hole 2.24 eV from the valence-band top, at a charge of −2. Methods can differ by half an eV or more on such a carrier, even on one structure.", "The remaining notes are on the crystal's structure and ground state.", "Without spin–orbit coupling, a wide gap in r²SCAN of an oxide of Bi is typically within about 10% of the measured edge of absorption."]}, "run_times": {"this_property": ["Our DFT code, r²SCAN single point (28 atoms, 48 k-points): 11 s on 4 vCPUs (AMD EPYC).", "Our DFT code, r²SCAN single point (28 atoms, 144 k-points): 8 s on 16 vCPUs (AMD EPYC).", "Our DFT code, HSE06 single point (28 atoms, 18 k-points): 41 s on 16 vCPUs (AMD EPYC).", "Our DFT code, r²SCAN single point with band energies (28 atoms, 75 k-points, bands at 4 k-points): 20 s on 4 vCPUs (AMD EPYC).", "Our DFT code, r²SCAN DFPT Γ-point phonons, permittivity and Born charges with their ground state (28 atoms, 48 k-points, further k-points of its own for the field's response): 85 s on 16 vCPUs (Intel Xeon).", "pydefect, finite-size charge corrections, 37 runs: 2 to 6 s each on 4 vCPUs, summing to 91 s.", "Its runs, timed or not, include those on the perfect crystal, and the semilocal search for the defect's structures."]}}